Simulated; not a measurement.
{"series": "Guests making the same hops into vacancies of amorphous W₅₀Si₂₀N₃₀, in which only the guest changes", "guest": "Pd", "host": "amorphous W₅₀Si₂₀N₃₀", "what": "One Pd atom on a site of W, hopping into a vacancy of that site's element beside it. A real glass needn't diffuse by vacancies, which can close up, above all when it's warm.", "method": "Plane-wave PAW DFT in our DFT code, in neutral cells at the host's own lattice, with a Gaussian smearing of 0.1 eV and no vibrational terms. r²SCAN relaxed the atoms to about 0.025 eV/Å, and ran climbing-image elastic bands to 0.06, at the one k-point (¼, ¼, ¼) and without the program's default test that a top has only one unstable direction. Its energies are single points with a search for lower electronic states, on a shifted 2×2×2 mesh, with a smooth cutoff centred on 510 eV, and are extrapolated to no smearing. PBEsol and RPBE have the same structures, scaled to the host's volume in that functional, with no relaxation or search of their own, so a very low barrier can come out negative. They start from r²SCAN's state, or for a foreign guest from V to Ni afresh, with a moment on it.", "search": "The learned potential PET-MAD-S 1.6 tried 24 random vacancies, each with up to three of its nearest like atoms. 24 stayed open at both ends of a hop with a barrier, and each took its easiest such hop. r²SCAN ran 12 of them for the host's own atom, and these are among those that it confirmed. So they aren't a fair sample of all its sites, and probably favour that atom over a guest. A guest starts from that atom's band. The potential also relaxed three bowed paths for it, and r²SCAN ran the lowest that went another way, if that was about as low. Other neighbours' hops, and the vacancy's way back round the guest, weren't tried.", "definitions": "The substitution energy is that of exchanging a host atom for the guest, with both elements as reservoirs. It and the binding count from any lower state to which the host relaxed once its atom was put back (host_settled_by_eV). A vacancy's formation energy is against its own element too. The binding is positive where the guest makes the vacancy cheaper to form. The barrier is the path's top over its start. The activation over the host's own atom is the guest's barrier, less that atom's on the same hop and less the binding. An element's reference is its crystal, relaxed in each functional: face-centred cubic Pd (μB an atom: 0.4 in r²SCAN, 0.2 in PBEsol, 0.4 in RPBE, though the real metal is no magnet); body-centred cubic W. A rate is (kT/h) exp(−barrier/kT), with that prefactor assumed, for a guest that is already at the start. It ignores the hop back, and so is no rate of diffusion. Neighbours lie within 0.45 Å of the sum of the two covalent radii. Charges and volumes are Bader's, and are null where the program warned of unstable basins at or beside the guest, and for Be, whose charges proved erratic. Moments are Hirshfeld's, and in a host that is otherwise no magnet a small one on the cell alone may be an artefact. atoms_near lists those within 3.6 Å of the guest, by their x, y and z from it in Å. band is at the one k-point, and gives each image's distance of the guest from its start in Å, and its energy in eV. Of the other bands, an unfinished one was usually stopped as too high, so its top is no saddle, and one to no well ends under 0.05 eV below its top. band's_warnings are the program's own codes. estimated_change_at_a_relaxed_volume_eV comes from the pressures and the bulk modulus, and isn't included in any value.", "lab_check": "This sort of host hasn't been checked. In metallic glasses, changes between guests in the main method's mean activation over the host's own atom missed those in measured activation energies of diffusion by 105% of their size.", "known_errors": "Sites differ, and one guest's barriers in one host scatter by a median 60% of their mean. A missed path leaves a barrier too high. Twice as many bowed paths from another seed moved 48 barriers by a mean of 0.000 eV (0.0% of their mean size). Going from the one k-point to the mesh moved 1309 barriers of voids and vacancies by a mean of 0.05 eV (5% of their mean size), and a 3×3×3 mesh then moved 16 voids' barriers by a mean of 0.02 eV (1% of their mean size). VASP's r²SCAN, on the same structures, differed from 23 barriers by a mean of 0.005 eV (0.5% of their mean size). The test of a top's order left 13 voids' barriers unchanged, 12 of them in metallic glasses. Three more, in trial cells of nitrides, gave no comparison, as the repeat found a lower start. No larger cell was tried.", "note": "These cells have only 0.4 to 0.9 N beside each Si, against 2.2 to 3.2 in our W–Si–N glasses with more N. So fast a quench may leave too few Si–N bonds, and the effect on these values is untested.", "the_host": {"cells": "3 periodic cells with no surface, chosen from four or five for a low energy and no strong Bragg peak, though so small a cell can be partly ordered or demixed. Learned potentials quenched them from the melt (NEP89, under 1 GPa, at about 8 and 30 K/ps; PET-MAD-S 1.6 at about 200 K/ps), with springs to keep hot anions from pairing. The learned PET-MAD-S 1.6 annealed each briefly and kept whichever of 340 or more local disturbances, swaps of unlike atoms among them, lowered it, and r²SCAN relaxed it to about zero stress. Such a glass can still settle further, and a deposited film can be more porous, less pure or crystalline.", "atoms_in_a_cell": {"N": 33, "Si": 22, "W": 55}, "in_r²SCAN_without_spin": {"density_g_cm3": 13.04, "one_cell's_rough_bulk_modulus_GPa": 250, "states_at_the_Fermi_level_per_eV_and_atom": 0.35, "mean_Bader_charges_e": {"N": -1.6, "Si": 0.22, "W": 0.87}}}, "over_the_hops": {"on_W_sites": {"substitution_energy_eV": {"count": 4, "mean": {"r²SCAN": 0.57, "PBEsol": 0.63, "RPBE": 0.49}, "r²SCAN's_range": [-0.13, 0.97], "r²SCAN's_standard_error": 0.24, "methods'_agreement_beyond_0.05_eV": {"on_each_member's_sign": {"agree": 3, "disagree": 0, "too_close_to_tell": 1}, "on_each_pair's_order": {"agree": 5, "disagree": 0, "too_close_to_tell": 1}}}, "binding_to_the_vacancy_eV": {"count": 1, "mean": {"r²SCAN": 0.36, "PBEsol": 0.36, "RPBE": 0.31}, "methods'_agreement_beyond_0.05_eV": {"on_each_member's_sign": {"agree": 1, "disagree": 0}}}, "barrier_eV": {"count": 2, "mean": {"r²SCAN": 0.7, "PBEsol": 0.58, "RPBE": 0.67}, "r²SCAN's_range": [0.28, 1.12], "r²SCAN's_standard_error": 0.42, "methods'_agreement_beyond_0.05_eV": {"on_each_member's_sign": {"agree": 2, "disagree": 0}, "on_each_pair's_order": {"agree": 1, "disagree": 0}}}, "activation_over_the_host's_own_atom_eV": {"count": 1, "mean": {"r²SCAN": -1.4, "PBEsol": -1.36, "RPBE": -1.3}, "methods'_agreement_beyond_0.05_eV": {"on_each_member's_sign": {"agree": 1, "disagree": 0}}}}}, "hops": [{"hop": 1, "cell": 1, "between_sites_of": "W", "no_binding": "The guest's places with and without the vacancy are 1.1 Å apart, so the difference between two sites might count as binding.", "barrier_eV": {"r²SCAN": 0.28, "PBEsol": 0.23, "RPBE": 0.24}, "end_over_start_eV": {"r²SCAN": -0.21, "PBEsol": -0.16, "RPBE": -0.16}, "substitution_energy_eV": {"r²SCAN": 0.67, "PBEsol": 0.75, "RPBE": 0.57}, "barrier_of_the_host's_own_atom_eV": {"r²SCAN": 0.62, "PBEsol": 0.72, "RPBE": 0.6}, "vacancy's_formation_energy_with_no_guest_eV": {"r²SCAN": 0.87, "PBEsol": 1.11, "RPBE": 0.58}, "log10_of_the_hop's_rate_per_s": {"100 °C": {"r²SCAN": 9.1, "PBEsol": 9.7, "RPBE": 9.6, "spread": 0.6}, "400 °C": {"r²SCAN": 11.0, "PBEsol": 11.4, "RPBE": 11.3, "spread": 0.4}}, "in_r²SCAN": {"with_no_vacancy": {"distance_from_the_site_Å": 0.5, "neighbours": {"N": {"count": 2, "shortest_Å": 2.2, "mean_Å": 2.34}, "Si": {"count": 1, "shortest_Å": 2.48, "mean_Å": 2.48}, "W": {"count": 5, "shortest_Å": 2.58, "mean_Å": 2.88}}, "charge_e": -0.2, "volume_Å³": 16.2, "moment_μB": 0.0}, "at_the_start": {"neighbours": {"N": {"count": 2, "shortest_Å": 2.09, "mean_Å": 2.09}, "Si": {"count": 1, "shortest_Å": 2.49, "mean_Å": 2.49}, "W": {"count": 3, "shortest_Å": 2.73, "mean_Å": 2.92}}, "charge_e": 0.1, "volume_Å³": 18.4, "moment_μB": 0.0, "atoms_near": "N 1.36 -1.00 1.23; N -1.74 0.09 -1.16; Si 1.14 -0.83 -2.06; W -1.34 -1.98 -1.32; Si 2.82 -0.86 0.30; N -0.34 -2.93 0.30; W -1.84 2.16 -1.00; N -0.08 2.35 -1.89; N 2.89 0.73 -0.44; W -2.99 -0.32 0.40; N 2.37 -1.81 -1.21; N -0.80 2.10 2.49; W 2.29 2.66 -0.26; W 1.58 -0.49 3.16"}, "at_the_top": {"neighbours": {"N": {"count": 2, "shortest_Å": 2.17, "mean_Å": 2.24}, "W": {"count": 6, "shortest_Å": 2.85, "mean_Å": 3.16}}, "charge_e": 0.12, "volume_Å³": 18.8, "moment_μB": 0.0}, "moving_most_across_the_top": "the guest", "at_the_end": {"neighbours": {"N": {"count": 3, "shortest_Å": 2.18, "mean_Å": 2.24}, "W": {"count": 8, "shortest_Å": 2.75, "mean_Å": 3.1}}, "charge_e": 0.2, "volume_Å³": 17.3, "moment_μB": 0.0}, "jump_Å": 2.12, "neighbours_left_behind": 4, "other_atoms_that_moved_over_1_Å": [], "band": [[0.0, 0.0], [0.2, 0.09], [0.6, 0.3], [1.0, 0.1], [1.3, -0.14], [1.5, -0.19], [1.7, -0.11], [1.9, -0.09], [2.1, -0.23]], "moved_with_spin": false, "rise_in_the_cell's_pressure_from_start_to_top_GPa": -0.43, "estimated_change_at_a_relaxed_volume_eV": {"barrier": -0.01}}}, {"hop": 2, "cell": 2, "between_sites_of": "W", "barrier_eV": {"r²SCAN": 1.12, "PBEsol": 0.93, "RPBE": 1.1}, "end_over_start_eV": {"r²SCAN": 0.92, "PBEsol": 0.7, "RPBE": 0.91}, "substitution_energy_eV": {"r²SCAN": 0.76, "PBEsol": 0.71, "RPBE": 0.64}, "binding_to_the_vacancy_eV": {"r²SCAN": 0.36, "PBEsol": 0.36, "RPBE": 0.31}, "activation_over_the_host's_own_atom_eV": {"r²SCAN": -1.4, "PBEsol": -1.36, "RPBE": -1.3}, "barrier_of_the_host's_own_atom_eV": {"r²SCAN": 2.16, "PBEsol": 1.92, "RPBE": 2.09}, "vacancy's_formation_energy_with_no_guest_eV": {"r²SCAN": 1.07, "PBEsol": 1.34, "RPBE": 0.92}, "log10_of_the_hop's_rate_per_s": {"100 °C": {"r²SCAN": -2.2, "PBEsol": 0.4, "RPBE": -1.9, "spread": 2.6}, "400 °C": {"r²SCAN": 4.8, "PBEsol": 6.2, "RPBE": 4.9, "spread": 1.4}}, "in_r²SCAN": {"with_no_vacancy": {"distance_from_the_site_Å": 0.5, "neighbours": {"N": {"count": 1, "shortest_Å": 2.09, "mean_Å": 2.09}, "Si": {"count": 3, "shortest_Å": 2.41, "mean_Å": 2.51}, "W": {"count": 6, "shortest_Å": 2.7, "mean_Å": 2.93}}, "charge_e": -0.59, "volume_Å³": 16.6, "moment_μB": 0.0}, "at_the_start": {"neighbours": {"N": {"count": 1, "shortest_Å": 2.13, "mean_Å": 2.13}, "Si": {"count": 3, "shortest_Å": 2.44, "mean_Å": 2.53}, "W": {"count": 8, "shortest_Å": 2.73, "mean_Å": 3.08}}, "charge_e": -0.45, "volume_Å³": 17.0, "moment_μB": 0.0, "atoms_near": "N 1.93 0.90 -0.14; Si -0.45 -0.93 -2.21; Si -0.88 -2.32 0.47; Si -2.12 1.08 1.13; W -2.56 -0.58 -0.73; W 1.29 -1.48 1.94; W 1.35 -2.32 -1.13; W -0.08 1.28 2.66; W 1.43 2.81 0.15; Si 2.71 0.76 -1.69; W -1.98 -0.92 2.50; Si -0.91 3.07 0.90; W -2.13 2.37 -1.19; N 2.69 -1.03 -1.82; W 2.75 0.93 1.84"}, "at_the_top": {"neighbours": {"N": {"count": 2, "shortest_Å": 2.23, "mean_Å": 2.34}, "Si": {"count": 2, "shortest_Å": 2.42, "mean_Å": 2.51}, "W": {"count": 7, "shortest_Å": 2.74, "mean_Å": 3.1}}, "charge_e": -0.16, "volume_Å³": 17.2, "moment_μB": 0.0}, "moving_most_across_the_top": "the guest", "at_the_end": {"neighbours": {"N": {"count": 1, "shortest_Å": 2.37, "mean_Å": 2.37}, "Si": {"count": 2, "shortest_Å": 2.39, "mean_Å": 2.52}, "W": {"count": 7, "shortest_Å": 2.8, "mean_Å": 2.98}}, "charge_e": -0.43, "volume_Å³": 17.3, "moment_μB": 0.0}, "jump_Å": 2.64, "neighbours_left_behind": 9, "other_atoms_that_moved_over_1_Å": [], "band": [[0.0, 0.0], [0.1, 0.15], [0.2, 0.38], [0.8, 0.45], [1.1, 0.73], [1.6, 1.11], [2.0, 1.21], [2.4, 1.08], [2.6, 0.99]], "moved_with_spin": false, "rise_in_the_cell's_pressure_from_start_to_top_GPa": -1.22, "estimated_change_at_a_relaxed_volume_eV": {"barrier": -0.05}}}, {"hop": 3, "cell": 2, "between_sites_of": "W", "no_barrier": "The guest hardly rests at its start, as its path rises by under 0.05 eV, on the band or in the single points.", "no_binding": "The guest's places with and without the vacancy are 1.5 Å apart, so the difference between two sites might count as binding.", "doubts": ["At the start, the guest lies over 1 Å from its place in the hop of the host's own atom."], "substitution_energy_eV": {"r²SCAN": 0.97, "PBEsol": 1.07, "RPBE": 0.85}, "barrier_of_the_host's_own_atom_eV": {"r²SCAN": 0.49, "PBEsol": 0.6, "RPBE": 0.44}, "in_r²SCAN": {"with_no_vacancy": {"distance_from_the_site_Å": 0.8, "neighbours": {"N": {"count": 3, "shortest_Å": 2.0, "mean_Å": 2.13}, "W": {"count": 6, "shortest_Å": 2.67, "mean_Å": 2.95}}, "charge_e": 0.2, "volume_Å³": 15.8, "moment_μB": 0.0}, "at_the_start": {"neighbours": {"N": {"count": 1, "shortest_Å": 2.09, "mean_Å": 2.09}, "Si": {"count": 2, "shortest_Å": 2.37, "mean_Å": 2.64}, "W": {"count": 5, "shortest_Å": 2.77, "mean_Å": 2.95}}, "charge_e": -0.23, "volume_Å³": 19.0, "moment_μB": 0.0}}}, {"hop": 4, "cell": 3, "between_sites_of": "W", "no_barrier": "The guest hardly rests at its start, as its path rises by under 0.05 eV, on the band or in the single points.", "no_binding": "The pair falls from its start with hardly any barrier, so that is no resting place.", "substitution_energy_eV": {"r²SCAN": -0.13, "PBEsol": -0.03, "RPBE": -0.09}, "barrier_of_the_host's_own_atom_eV": {"r²SCAN": 1.58, "PBEsol": 1.82, "RPBE": 1.44}, "vacancy's_formation_energy_with_no_guest_eV": {"PBEsol": 1.72, "RPBE": 1.43}, "in_r²SCAN": {"with_no_vacancy": {"distance_from_the_site_Å": 0.5, "neighbours": {"N": {"count": 1, "shortest_Å": 2.1, "mean_Å": 2.1}, "Si": {"count": 3, "shortest_Å": 2.4, "mean_Å": 2.42}, "W": {"count": 7, "shortest_Å": 2.82, "mean_Å": 3.09}}, "charge_e": -0.43, "volume_Å³": 16.7, "moment_μB": 0.0}, "at_the_start": {"neighbours": {"N": {"count": 1, "shortest_Å": 2.19, "mean_Å": 2.19}, "Si": {"count": 3, "shortest_Å": 2.37, "mean_Å": 2.42}, "W": {"count": 6, "shortest_Å": 2.93, "mean_Å": 3.1}}, "charge_e": -0.47, "volume_Å³": 17.8, "moment_μB": 0.0}}}], "run_times": ["r²SCAN relaxations and elastic bands in our DFT code, for a hop into a vacancy, 4 runs (109 atoms): 31 to 70 s each on one H200.", "searches for lower electronic states, and single points in r²SCAN, PBEsol and RPBE, in our DFT code, 4 runs (109 atoms): 2,200 to 2,543 s each on 16 vCPUs (AMD EPYC).", "a search for paths on the learned potential PET-MAD-S 1.6, 4 runs (109 atoms): 91 to 756 s each on 4 vCPUs (AMD EPYC, Intel Xeon).", "r²SCAN relaxations and elastic bands in our DFT code, for a hop into a vacancy, 4 runs (109 atoms): 39 to 49 s each on one H100.", "searches for lower electronic states, and single points in r²SCAN, PBEsol and RPBE, in our DFT code, 8 runs (109 to 110 atoms): 30 to 91 s each on one H100.", "r²SCAN relaxations in our DFT code, of a guest on the host's site, 4 runs (110 atoms): 148 to 297 s each on 8 vCPUs (AMD EPYC 9755).", "r²SCAN relaxation of an element's crystal in our DFT code, 2 runs (1 atoms): 9 s each on 8 vCPUs (AMD EPYC).", "PBEsol relaxation of an element's crystal in our DFT code, 2 runs (1 atoms): 7 to 9 s each on 8 vCPUs (AMD EPYC).", "RPBE relaxation of an element's crystal in our DFT code, 2 runs (1 atoms): 8 s each on 8 vCPUs (AMD EPYC).", "searches for lower electronic states, and single points in r²SCAN, PBEsol and RPBE, in our DFT code, 3 runs (110 atoms): 29 to 40 s each on one H200."]}